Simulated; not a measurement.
{"formula": "Rb2ZnCo3F12", "space_group": "P-1", "property": "effective masses", "method": {"name": "r²SCAN+U without spin–orbit coupling or phonons, as the bare bands' conductivity masses, averaged over each edge's carriers at 300 K", "program": "The DFT code and BoltzTraP2 26.3.1"}, "notes": ["A carrier's mass is the harmonic mean over directions.", "The distance to the next band is the least at one k-point, among the states within 0.1 eV of the edge.", "A density-of-states mass is that of one band with both spins which would hold as many carriers.", "The moments are held in their order, which a real crystal may have lost at 300 K. Another order, even of nearly the same energy, can halve or double a heavy mass.", "Values are capped at 50 mₑ. A heavier mass is only rough, and the interpolation's noise can make it far too light.", "These masses can depend strongly on the U, and with the same U two codes differed by a quarter in one of our tests. Real carriers in such a crystal may hop as small polarons, which are left out.", "Coordinates of k are in the reciprocal axes of the conventional cell.", "The remaining notes are on the crystal's structure and ground state.", "The crystal's structure is within 0.1 Å of space group C2/m.", "In our tests on five chlorides and bromides, the gap in r²SCAN with a U was up to 1.5 eV too narrow. We have tested no fluoride, whose gap may be several eV too narrow.", "r²SCAN+U can choose the wrong magnetic order, or give one to a crystal that really has none.", "With a U, an order of the d orbitals can distort a crystal far more than it really does."], "caution": "Some of these results are doubtful; see the notes after them.", "structure": {"cell": {"a": 7.214, "b": 7.246, "c": 7.255, "alpha": 90.07, "beta": 119.75, "gamma": 119.45}, "sites": [["Rb", "2i", 0.2508, 0.3652, 0.6322], ["Zn", "1a", 0, 0, 0], ["Co", "1c", 0, 0.5, 0], ["Co", "1d", 0.5, 0, 0], ["Co", "1f", 0.5, 0, 0.5], ["F", "2i", 0.1455, 0.3355, 0.0781], ["F", "2i", 0.2378, 0.669, 0.9201], ["F", "2i", 0.2447, 0.6861, 0.3144], ["F", "2i", 0.2476, 0.0781, 0.9215], ["F", "2i", 0.2673, 0.0839, 0.3307], ["F", "2i", 0.3588, 0.9347, 0.6681]], "relaxed_in": "r²SCAN+U (U = 2.3 eV on Co)", "starting_structure": "a calculated one from the Alexandria database"}, "values": {"electron_mass_mₑ": 36, "electron_masses_by_direction_mₑ": {"at 5° from c": 21, "at 16° from b": 38, "at 17° from the normal to the bc plane": "over 50"}, "electron_density_of_states_mass_mₑ": 19, "effective_density_of_conduction_states_at_300_K_per_cm3": 2e+21, "conduction_bottom_at": "zone-boundary point k = (0, 0.5, −0.5)", "distance_to_the_next_conduction_band_of_its_spin_eV": 0.06, "distance_to_the_conduction_bottom_of_the_other_spin_eV": 0.01, "hole_mass_mₑ": 18, "hole_masses_by_direction_mₑ": {"at 19° from a": 10, "at 13° from [101]": 20, "at 9° from the normal to the ac plane": "over 50"}, "hole_density_of_states_mass_mₑ": 6.6, "effective_density_of_valence_states_at_300_K_per_cm3": 4.3e+20, "valence_top_at": "zone-boundary point k = (0, 0.5, 0)", "distance_to_the_next_valence_band_of_its_spin_eV": 0.11, "distance_to_the_valence_top_of_the_other_spin_eV": 0.55}, "ground_state": {"method": "r²SCAN+U", "program": "dft", "energy_above_hull_meV_per_atom": 17, "magnetic_order": "ferrimagnetic", "kind_of_order_is_decided_in_this_method": false}, "notes_on_the_results": {"notes": ["The conduction band comes within 0.02 eV of its bottom at the zone-boundary point k = (0, 0.5, 0) too.", "Electrons, whose edge lies at the zone-boundary point k = (0, 0.5, −0.5): 21.4 mₑ at 5° from c, 37.9 at 16° from b and 94 at 17° from the normal to the bc plane, with a harmonic mean of 35.9. Their band comes within 0.02 eV of that edge at the zone-boundary point k = (0, 0.5, 0), where the gap counts as direct. Their density-of-states mass, that of one band with both spins which would hold as many carriers as all their valleys do, is 18.7 mₑ. At the edge's own wavevector, the next band of its spin lies 0.13 eV higher. Among the states within 0.1 eV of the edge, that vertical distance falls to about 0.06 eV. The other spin's edge lies about 0.01 eV higher.", "Holes, whose edge lies at the zone-boundary point k = (0, 0.5, 0): 10.5 mₑ at 19° from a, 19.5 at 13° from [101] and 58 at 9° from the normal to the ac plane, with a harmonic mean of 18.3. Their density-of-states mass, that of one band with both spins which would hold as many carriers as all their valleys do, is 6.64 mₑ. At the edge's own wavevector, the next band of its spin lies 0.16 eV lower. Among the states within 0.1 eV of the edge, that vertical distance falls to about 0.11 eV. The other spin's edge lies about 0.55 eV lower.", "The gap of these bands, 0.64 eV, is well under HSE06's, 1.57, but HSE06 can overstate the gaps of such compounds, so either may be the nearer.", "The remaining notes are on the crystal's structure and ground state.", "The crystal's relaxation began in space group R-3m with 18 atoms in the primitive cell, and didn't keep that symmetry.", "The magnetic order is undecided, since most of the net moment is that of Co spins, alone or in chains or layers, on which the other spins' couplings largely cancel, and no order was obtained that differs only in that these alternate."], "on_the_method": {"known_error": "We have no test on magnets or on bands as narrow as its electrons' and holes', whose masses depend strongly on the functional and the U, and whose real carriers often hop as small polarons."}}, "run_times": {"this_property": ["r²SCAN+U single point with band energies, 5 runs (18 atoms, 144 k-points, spin-polarised): from 39 s (bands at 1 k-point) to 83 s (bands at 294 k-points) on 16 vCPUs, summing to 4.9 min.", "BoltzTraP2, band interpolation and Boltzmann transport (18 atoms, 6 bands, 374 irreducible k-points): 4 s on 4 vCPUs (AMD EPYC).", "Together these used 79 vCPU-minutes."]}}